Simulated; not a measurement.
{"formula": "C9H10NO9Tb", "space_group": "P-1", "property": "band gap under pressure", "method": {"name": "r²SCAN+rVV10, from cells of slightly less and more volume with the shape and atoms relaxed, at 0 K", "program": "our DFT code", "known_error": "In our tests of r²SCAN on nine mostly stiff crystals without moments, the gap's dE/d ln V was on average 1.0 eV from the measured one and its dE/dP 7 meV per GPa, though a soft crystal's error per GPa can be many times that; none of those tests used our PAW files with 4f in the core."}, "notes": ["Its molecules, chains or layers are only weakly bound to one another, so the modulus, and any slope per GPa, is rough.", "With 4f held in the core, the band edges are those of the other electrons, and the real crystal may have a 4f level between them.", "The remaining notes are on the crystal's structure and ground state.", "Tb is calculated as trivalent, with its 4f electrons held in the core, so their moment and levels are left out. Its PAW file is pslibrary's, regenerated with an added f projector that was set by agreement with VASP.", "Tb's filled 4f level can really lie above the anions' bands, and narrow the gap greatly.", "The gap in r²SCAN+rVV10 is usually too narrow, unless a real 4f level lies inside it."], "values": {"gap_slope_with_pressure_meV_per_GPa": -91.4, "gap_slope_with_log_volume_eV": 1.53, "least_direct_gap_slope_with_log_volume_eV": 1.26, "hydrostatic_bulk_modulus_GPa": 16.7}, "structure": {"cell": {"a": 7.201, "b": 8.434, "c": 10.33, "alpha": 106.21, "beta": 98.79, "gamma": 94.41}, "sites": [["N", "2i", 0.1738, 0.046, 0.4157], ["H", "2i", 0.026, 0.6397, 0.6318], ["H", "2i", 0.0305, 0.7399, 0.2613], ["H", "2i", 0.1024, 0.0448, 0.3215], ["H", "2i", 0.173, 0.6371, 0.3599], ["H", "2i", 0.1625, 0.5001, 0.6095], ["H", "2i", 0.2731, 0.7379, 0.2528], ["H", "2i", 0.3395, 0.3196, 0.7248], ["H", "2i", 0.3391, 0.7897, 0.587], ["H", "2i", 0.3983, 0.3475, 0.2006], ["H", "2i", 0.4148, 0.4526, 0.1021], ["Tb", "2i", 0.2631, 0.7425, 0.9068], ["C", "2i", 0.0315, -0.0013, 0.0743], ["C", "2i", 0.0876, 0.4622, 0.0249], ["C", "2i", 0.1705, 0.7448, 0.3214], ["C", "2i", 0.213, 0.1998, 0.5129], ["C", "2i", 0.2186, 0.9007, 0.4378], ["C", "2i", 0.3048, 0.2018, 0.6451], ["C", "2i", 0.3062, 0.9039, 0.5662], ["C", "2i", 0.3477, 0.0562, 0.6707], ["C", "2i", 0.4367, 0.0586, 0.8132], ["O", "2i", 0.0556, 0.922, 0.8369], ["O", "2i", 0.0645, 0.3602, 0.0896], ["O", "2i", 0.1368, 0.6016, 0.6771], ["O", "2i", 0.165, 0.3265, 0.4804], ["O", "2i", 0.1648, 0.9179, 0.0963], ["O", "2i", 0.242, 0.5123, -0.0037], ["O", "2i", 0.4485, 0.9199, 0.8361], ["O", "2i", 0.5088, 0.5871, 0.8281], ["O", "2i", 0.4938, 0.1974, 0.8998]], "relaxed_in": "r²SCAN+rVV10", "starting_structure": "a measured one from the Crystallography Open Database"}, "ground_state": {"method": "r²SCAN+rVV10", "program": "our DFT code", "energy_above_hull_meV_per_atom": 116, "band_gap_eV": 2.95, "magnetic_order_without_4f_moments": "none"}, "notes_on_the_results": {"notes": ["With 2% less and more volume (steps of 0.02 in ln V), and the shape and atoms relaxed, the pressure changes by +0.35 and −0.32 GPa, which is a bulk modulus of 16.7 GPa. Each 1% of volume changes a by 0.48%, b by 0.21% and c by 0.46%, and the angles too.", "The r²SCAN+rVV10 gap changes by −30 meV when squeezed and by +31 meV when stretched, so dE/d ln V is 1.53 eV and dE/dP is −91.4 meV per GPa.", "The least direct gap changes by −26 meV when squeezed and by +25 meV when stretched, so its dE/d ln V is 1.26 eV and its dE/dP is −75.4 meV per GPa.", "The remaining notes are on the crystal's structure and ground state.", "Its volume ends 8% smaller than in the measured structure from which it began. The calculation leaves out thermal and zero-point expansion."]}, "run_times": {"this_property": ["Our DFT code, r²SCAN+rVV10 relaxation in a fixed cell, 11 runs (60 atoms, 75 k-points): from 37 s (1 step) to 2.6 min (9 steps) on 16 vCPUs, summing to 18 min.", "Our DFT code, r²SCAN+rVV10 single point with band energies, 3 runs (60 atoms, 18 k-points): from 25 s (bands at 58 k-points) to 28 s (bands at 64 k-points) on 16 vCPUs (AMD EPYC), summing to 78 s.", "Together these used 5.2 vCPU-hours."]}}